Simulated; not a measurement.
{"formula": "FeOF", "space_group": "Pmmn", "property": "relaxed structure and formation energy", "method": {"name": "r²SCAN+U+rVV10 (U = 2.5 eV on Fe)", "program": "dft", "known_error": "On oxides and halides with a U in our tests, it missed measured formation enthalpies by 0.03 eV per atom and volumes by 2% on average; but in 131 F-rich crystals, r²SCAN+rVV10, mostly without a U, made every volume smaller than the measured one, by 6% on average. Its competing phases and elements may have used any of our builds. Put on one zero, their energies agreed within 0.13 meV per atom in nine of ten, but about one magnetic run in fifty ended in another state."}, "notes": ["The hull is built from a list of measured and predicted phases of these elements, in the same method. Most of those were relaxed by a learned potential and then loosely by DFT, which in a few left the potential's cell as it was.", "The energies of the metals with a U, and of O₂, F₂ and Cl₂, each have a shift that is fitted to measured formation enthalpies.", "In our tests on fluorides of Cr and Co, the method favoured the metal's higher valence by about 0.2 eV per metal atom, which bears on the energy above the hull.", "The formation energy is relative to Fe's fitted energy, O₂'s fitted energy and F₂'s fitted energy.", "Its gap is called direct or indirect in the zone of the magnetic cell, which is twice as large as the crystal's primitive cell and folds its bands.", "In our tests on oxides, the gap in r²SCAN with a U missed measured ones by 0.5 eV on average, and was about as often too wide as too narrow.", "r²SCAN+U+rVV10 can choose the wrong magnetic order, or give one to a crystal that really has none."], "caution": "Some of these results are doubtful; see the notes after them.", "structure": {"origin_choice": 2, "cell": {"a": 3.094, "b": 3.799, "c": 5.606}, "sites": [["Fe", "2a", 0.25, 0.25, 0.1686], ["O", "2b", 0.25, 0.75, 0.0823], ["F", "2b", 0.25, 0.75, 0.614]], "relaxed_in": "r²SCAN+U+rVV10 (U = 2.5 eV on Fe)", "before_relaxation": {"source": "a calculated one from the Materials Project", "space_group": "Pmmn", "origin_choice": 2, "cell": {"a": 3.098, "b": 3.879, "c": 6.853}, "sites": [["Fe", "2a", 0.25, 0.25, 0.1366], ["O", "2b", 0.25, 0.75, 0.0705], ["F", "2b", 0.25, 0.75, 0.6819]]}}, "values": {"formation_energy_eV_per_atom": -2.061, "energy_above_hull_meV_per_atom": 63, "band_gap_eV": 2.45, "gap_is_direct": false, "least_direct_gap_eV": 2.49, "density_g_per_cm3": 4.58, "volume_Å3_per_atom": 10.99, "magnetic_order": "antiferromagnetic", "kind_of_order_is_decided_in_this_method": true, "net_moment_μB_per_formula_unit": 0.0, "dimensions_of_bonding": 2, "is_polar": false, "nearest_neighbours_Å": {"Fe–O": 1.96, "Fe–F": 1.97}, "neighbours": {"Fe": "4 O (2 at 1.96 and 2 at 2.09 Å) and 2 F at 1.97 Å [FeO₄F₂ octahedron, angles 80 to 104°]", "O": "4 Fe (2 at 1.96 and 2 at 2.09 Å)", "F": "2 Fe at 1.97 Å (104° apart)"}, "shortest_distances_of_other_pairs_Å": {"Fe–Fe": 3.09}, "lowest_mixture_of_other_formulas": [{"formula": "Fe2O3", "space_group": "R-3c", "share_of_atoms": 0.556, "formation_energy_eV_per_atom": -1.715, "structure_is_from": "the Materials Project"}, {"formula": "FeF3", "space_group": "R-3c", "share_of_atoms": 0.444, "formation_energy_eV_per_atom": -2.635, "structure_is_from": "the Materials Project"}], "energy_above_that_mixture_meV_per_atom": 63}, "measured": ["Measured on FeOF (rutile, P42/mnm): density 4.55 g/cm³ (single crystal, X-ray density, X-ray cell).", "Measured on FeOF (rutile, P42/mnm): density 4.53 g/cm³ (directly observed density).", "Measured on FeOF (rutile, P42/mnm): density 4.56 g/cm³ (X-ray density, X-ray cell)."], "notes_on_the_results": {"notes": ["DFT reaches this structure both by itself and after a learned potential has taken the relaxation's first steps. No distortion of lower symmetry was looked for, except any that an order of spins or orbitals brings, so the crystal may be unstable against one.", "The crystal's relaxation moved far from the starting structure.", "Through its 4 O and 2 F, Fe shares edges with 6 Fe, and corners with 2 Fe (Fe–O–Fe 151°).", "The strongest bonds, judged by their lengths, form layers, and the shortest contact between those is F–F at 2.76 Å.", "Another structure of this formula, one from the Materials Project in space group P4_2/m, lies 61 meV per atom below the crystal. That structure has a formation energy of −2.122 eV per atom and 10.8 Å³ per atom, and is listed with 12 atoms in its primitive cell. On its own mesh of k-points, that structure's gap is 2.8 eV in r²SCAN+U+rVV10 (a full calculation may find another magnetic order, and a gap that differs by about 1 eV).", "In its magnetic order, a distortion strains the crystal by up to 0.2%, which is averaged out in the structure that is given.", "Occupations of the d shells' natural orbitals, out of 1 for each spin, with U = 2.5 eV on Fe: Fe, majority 1.00 × 2, 0.99 × 3 and minority 0.28, 0.22, 0.11, 0.08, 0.06."]}, "run_times": {"relaxation_and_ground_state": ["The learned potential PET-OMat, first guess at the structure, which DFT may not use (6 atoms): 12 s on 4 vCPUs (AMD EPYC).", "r²SCAN+U+rVV10 single point, 22 runs: from 4 s (6 atoms, 120 k-points, light settings) to 10 s (6 atoms, 336 k-points, spin-polarised, light settings) on 4 vCPUs (AMD EPYC), summing to 2.5 min.", "r²SCAN+U+rVV10 single point, 3 runs (12 atoms, spin-polarised, light settings): from 5 s (168 k-points) to 10 s (189 k-points) on 16 vCPUs (Intel Xeon), summing to 21 s.", "r²SCAN+U+rVV10 relaxation, 4 runs (6 atoms, spin-polarised): from 6 s (80 k-points, 2 steps) to 13 s (120 k-points, 10 steps) on 4 vCPUs (AMD EPYC), summing to 38 s.", "r²SCAN+U+rVV10 relaxation, 5 runs (spin-polarised): from 6 s (12 atoms, 72 k-points, 8 steps) to 11 s (12 atoms, 288 k-points, 2 steps) on 16 vCPUs, summing to 42 s.", "r²SCAN+U+rVV10 single point with band energies, 3 runs (12 atoms, 288 k-points, spin-polarised): from 9 s (bands at 10 k-points) to 11 s (bands at 41 k-points) on 16 vCPUs (Intel Xeon), summing to 31 s.", "Together these used 39 vCPU-minutes."]}}